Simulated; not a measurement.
{"formula": "Sc6RuAl", "space_group": "I4/mmm", "property": "altermagnetism and spin splitting", "method": {"name": "r²SCAN", "program": "dft", "known_error": "Its classing of a given order agreed with a second analysis for all 137 antiferromagnets in our tests, so it is as sure as the calculated order and structure."}, "notes": ["The remaining notes are on the crystal's structure and ground state.", "r²SCAN can give a metal moments that are too large, or that the real one lacks, and can choose the wrong order."], "caution": "The crystal's structure or ground state is in some doubt; see the notes after the results.", "values": {"is_altermagnet": false, "largest_spin_moment_within_a_sphere_μB": 0.64}, "structure": {"cell": {"a": 4.613, "c": 16.212}, "sites": [["Sc", "4e", 0, 0, 0.2518], ["Sc", "8g", 0, 0.5, 0.1016], ["Ru", "2a", 0, 0, 0], ["Al", "2b", 0, 0, 0.5]], "relaxed_in": "r²SCAN", "starting_structure": "a calculated one from the Alexandria database"}, "ground_state": {"method": "r²SCAN", "program": "dft", "energy_above_hull_meV_per_atom": 89, "magnetic_order": "antiferromagnetic", "kind_of_order_is_decided_in_this_method": false}, "notes_on_the_results": {"notes": ["In the calculated order, spins are opposed in 1/4 of the Sc1–Sc1 pairs at 3.26 Å and in half at 4.61 Å. An element's sites are numbered as they come in the structure. The real crystal's pattern can be another.", "It isn't an altermagnet, since a translation takes one spin's atoms to the other's, which makes the two spins' bands the same at every k-point. None of the orders that were searched is one.", "The remaining notes are on the crystal's structure and ground state.", "The magnetic order is undecided, since the lowest states are too close to rank with confidence.", "In its magnetic order, a distortion shifts atoms by up to 0.05 Å, which is averaged out in the structure that is given."]}}